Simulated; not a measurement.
{"formula": "La6BiO12", "space_group": "R-3", "property": "plasma frequency and Fermi velocity", "method": {"name": "r²SCAN", "program": "The DFT code and BoltzTraP2 26.3.1", "known_error": "In our tests on 28 metals, its plasma frequencies missed the measured ones by 13% in the median and were mostly too high, most of all in the magnets Fe and FeSn, at 1.7 and 2.6 times the measured."}, "notes": ["BoltzTraP2 interpolated the bands from 386 irreducible k-points. The sums over the Fermi surface are at 300 K, without spin–orbit coupling. The plasma frequency is Drude's, unscreened. All electrons are taken to have one mean free path λ, which isn't calculated. Correlations that make electrons heavier are left out.", "These are the figures of the magnetic order that is given, and can change much with that order.", "The remaining notes are on the crystal's structure and ground state.", "Without a U, r²SCAN can turn an insulating oxide or halide with moments into a metal.", "r²SCAN can give a metal moments that are too large, or that the real one lacks, and can choose the wrong order."], "structure": {"cell": {"a": 10.46, "c": 9.962}, "sites": [["La", "18f", 0.0495, 0.2576, 0.652], ["Bi", "3a", 0, 0, 0], ["O", "18f", 0.0371, 0.2261, 0.4028], ["O", "18f", 0.0425, 0.1933, 0.8915]], "relaxed_in": "r²SCAN", "starting_structure": "a calculated one from the Alexandria database"}, "values": {"plasma_frequency_eV": 0.66, "rms_fermi_velocity_1e5_m_per_s": 0.66, "resistivity_times_mean_free_path_1e-16_ohm_m2": 83.0, "lowest_plasma_frequency_eV": 0.36, "highest_plasma_frequency_eV": 0.76, "resistivity_times_mean_free_path_along_best_axis_1e-16_ohm_m2": 62.7, "resistivity_times_mean_free_path_along_worst_axis_1e-16_ohm_m2": 235, "spin_polarisation_of_current_percent": -100}, "ground_state": {"method": "r²SCAN", "program": "dft", "energy_above_hull_meV_per_atom": 36, "magnetic_order": "ferromagnetic"}, "notes_on_the_results": {"notes": ["The plasma frequency is 0.76 eV in the ab plane and 0.36 along c, with a root mean square of 0.66.", "The resistivity times λ is 62.7 × 10⁻¹⁶ Ω m² in the ab plane and 235 along c, with a harmonic mean of 83.0.", "The mean plasma frequency is 0.01 eV for the majority spin and 0.66 eV for the minority spin, which add in squares. In these sums the two spins have 0.00 and 0.63 states per eV and atom. With one relaxation time, the current's spin polarisation is 100%, in favour of the minority spin.", "The remaining notes are on the crystal's structure and ground state.", "The ground state's Fermi level lies less than 0.1 eV below a gap of about 2.4 eV, with 1 hole between them for every 19 atoms."]}, "run_times": {"this_property": ["r²SCAN single point with band energies, 5 runs (19 atoms, 7×7×7 k-mesh, spin-polarised): from 40 s (bands at 50 k-points) to 3.1 min (bands at 386 k-points) on 16 vCPUs, summing to 7.8 min.", "BoltzTraP2, band interpolation and Boltzmann transport, 3 runs (19 atoms, 14 bands): from 3 s (50 irreducible k-points) to 4 s (386 irreducible k-points) on 4 vCPUs (Intel Xeon), summing to 10 s.", "Together these used 2.1 vCPU-hours."]}}